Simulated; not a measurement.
{"property": "binding energies and charge levels of a defect pair", "host": "hafnon, HfSiO₄", "formula": "HfSiO4", "space_group": "I4_1/amd", "defect": "B on a site of Si next to La on a site of Hf", "symbol": "B_Si–La_Hf", "method": "The defects' values and the gaps are calculated by DFT, and not measured. The main ones are the hybrid HSE06's, with PBE0's and r²SCAN's beside them where those were obtained. The program is the DFT code, a plane-wave PAW code, at 420 eV, with one mean-value k-point in each supercell. In every functional the cell is held at r²SCAN's lattice, and the host's sites and the distances between them are r²SCAN's. At each charge r²SCAN relaxed many starts in the small cell (sites, bonds made or broken, spins and random moves), and the best of those in the main cell. HSE06 then relaxed the best few at the charges that might be stable, with further starts where a carrier might settle on one atom. PBE0, whose gap is wider, relaxed HSE06's lowest states again. Charged cells have Kumagai and Oba's correction (Phys. Rev. B 89, 195205), by our own code, with the static permittivity. Band edges are the perfect crystal's in the same functional, a hybrid's from a coarse mesh plus r²SCAN's change to a fine one, and they aren't shifted to the measured gap. As a check of the size, r²SCAN's lowest structures were relaxed again in the large cell. There is no spin–orbit coupling, dispersion term or vibrational energy. Each run's spin is collinear and fixed. Open shells with no net spin were tried only on dangling bonds in a covalent crystal, or where some moments had turned over by themselves. Holes on separate anions were mostly tried only with parallel spins, so their net spin is undecided.", "known_error": "Against 60 measured levels of pairs, most of them in Si and none a deep one in an oxide, this method's HSE06 missed by 0.09 eV on average and by at most 0.42, so close levels or spins may be in the wrong order, and 14 of the 60 came out metastable or at or beyond a band's edge. Against 18 measured binding energies HSE06 missed by 0.21 eV on average and by at most 0.74, nearly always binding too strongly. Other functionals' values weren't checked against measurements. Levels in wide-gap oxides and nitrides are probably less sure, since they move with the share of exact exchange. The large cell moved about 95% of r²SCAN's levels and bindings by 0.09 eV or less, though it tends to move a layered host's further. Searching 61 defects again, with three times the random moves, found a lower state in HSE06 for 5 of them, by 0.2 to 0.5 eV, and at 7 of 183 stable charges.", "definitions": "The two parts are nearest neighbours of their kinds of site, and an interstitial lies beside its partner or on an atom beside it. A binding energy is the separate parts' energy less the pair's, so it's positive where they attract. At a fixed charge the parts share it in the cheapest way that their counted states allow, which may leave a hole (h⁺) or an electron (e⁻) to the crystal. At a given Fermi level each has its own stable charge, and electrons come and go at that level. A neutral defect is the lowest of its neutral state and its charged ones with their carriers given to the crystal, at the band's edge or self-trapped. Each charge has the lowest sites, shape and spin that were found for it, so a level may join states on unlike sites. Levels are thermodynamic. Stable charges, structures and unlabelled values are HSE06's. A level at or just beyond an edge is of a localised state, and may lie inside the real gap, above all where HSE06's is too narrow. Another functional's values are for the same charges, from its own valence band, and may lie outside its own gap. They're left out where no such state was obtained in it, or its lowest isn't counted. A state isn't counted if a carrier has over 30% of its weight spread on the far half of the atoms, so shallow, hydrogen-like levels are missing, and such a donor or acceptor shows as charged across the gap. Nor is one in which the host breaks down at an extreme charge, by joining its anions with more holes than the parts bring or by further atoms leaving their sites, though most that have a milder charge's shape do count, as do most pairs with v_O at +2. Such states weren't searched in full. A state's energy is its cell's less the perfect cell's, with its electrons exchanged at the valence band's top and no reservoir for its atoms. Its nearest atoms are in Å from its middle. An atom's moment is the spin in its share of the cell, which can be a neighbour's dangling bond's. A small v is a vacancy.", "notes_with_values_in_HSE06_unless_they_name_another_method": ["Some of these results are doubtful; see the notes after them."], "band_gap_eV": {"HSE06": 7.24, "PBE0": 8.02, "r2SCAN": 6.0}, "binding_energies": {"at_fixed_charge": [{"reaction": "B_Si(+1) + La_Hf(0) → B_Si–La_Hf(+1)", "binding_eV": {"HSE06": 1.28, "PBE0": 1.28, "r2SCAN": 0.9}}, {"reaction": "B_Si(+1) + La_Hf(-1) → B_Si–La_Hf(0)", "binding_eV": {"HSE06": 1.58, "PBE0": 1.58, "r2SCAN": 1.16, "r2SCAN_in_the_large_cell": 1.14}}, {"reaction": "B_Si(0) + La_Hf(-1) → B_Si–La_Hf(-1)", "binding_eV": {"HSE06": 0.61, "PBE0": 0.6, "r2SCAN": 0.51, "r2SCAN_in_the_large_cell": 0.47}}, {"reaction": "B_Si(-1) + La_Hf(-1) → B_Si–La_Hf(-2)", "binding_eV": {"HSE06": -0.08, "PBE0": -0.08, "r2SCAN": -0.06, "r2SCAN_in_the_large_cell": -0.12}}], "by_fermi_level_in_HSE06": [{"fermi_level": "the valence band's top", "reaction": "B_Si(+1) + La_Hf(+1) + e⁻ → B_Si–La_Hf(+1)", "doubt": "Undecided, since in HSE06 it would move by -0.5 eV with the rearranged states that aren't counted.", "binding_eV": {"HSE06": 0.95}}, {"fermi_level": "mid-gap", "reaction": "B_Si(-1) + La_Hf(-1) → B_Si–La_Hf(-2)", "binding_eV": {"HSE06": -0.08}}, {"fermi_level": "the conduction band's bottom", "reaction": "B_Si(-1) + La_Hf(-1) → B_Si–La_Hf(-2)", "binding_eV": {"HSE06": -0.08}}], "between_neutral_defects_in_HSE06": {"binding_eV": {"HSE06": 1.71}, "with_their_carriers_in_the_crystal": []}, "further_apart_in_r2SCAN": {"charge": -2, "about": "Some pairings beyond nearest neighbours, on the nearest pair's kinds of site, each relaxed once at its spin, with no search. A negative energy means that it's bound more strongly.", "pairings": [{"sites_apart_Å": 4.65, "energy_above_the_nearest_pair_eV": {"r2SCAN": 0.13}}]}}, "stable_charges_in_HSE06": [1, 0, -1, -2], "charge_transition_levels": [{"transition": "(+1/0)", "above_valence_band_eV": {"HSE06": 0.22, "PBE0": 0.6, "r2SCAN": -0.13}, "below_conduction_band_in_HSE06_eV": 7.02}, {"transition": "(0/-1)", "above_valence_band_eV": {"HSE06": 1.62, "PBE0": 2.0, "r2SCAN": 0.56, "r2SCAN_in_the_large_cell": 0.57}, "below_conduction_band_in_HSE06_eV": 5.62}, {"transition": "(-1/-2)", "above_valence_band_eV": {"HSE06": 1.84, "PBE0": 2.23, "r2SCAN": 1.1, "r2SCAN_in_the_large_cell": 1.12}, "below_conduction_band_in_HSE06_eV": 5.4}], "parts_alone": {"B_Si": {"stable_charges_in_HSE06": [1, 0, -1], "charge_transition_levels": [{"transition": "(+1/0)", "above_valence_band_eV": {"HSE06": 0.65, "PBE0": 1.03, "r2SCAN": -0.08, "r2SCAN_in_the_large_cell": -0.09}, "below_conduction_band_in_HSE06_eV": 6.59}, {"transition": "(0/-1)", "above_valence_band_eV": {"HSE06": 1.15, "PBE0": 1.55, "r2SCAN": 0.52, "r2SCAN_in_the_large_cell": 0.52}, "below_conduction_band_in_HSE06_eV": 6.09}]}, "La_Hf": {"stable_charges_in_HSE06": [1, 0, -1], "charge_transition_levels": [{"transition": "(+1/0)", "above_valence_band_eV": {"HSE06": 0.33, "PBE0": 0.71, "r2SCAN": -0.12}, "below_conduction_band_in_HSE06_eV": 6.91}, {"transition": "(0/-1)", "above_valence_band_eV": {"HSE06": 0.52, "PBE0": 0.9, "r2SCAN": 0.12}, "below_conduction_band_in_HSE06_eV": 6.72}]}}, "states": [{"method": "HSE06", "charge": 2, "stable_for_fermi_levels_eV": null, "net_spin_μB": 0, "structure": "One B lies 0.40 Å from a 4-fold site of Si, with 4 O at 1.37 to 1.56 Å. One La lies on an 8-fold site of Hf, with 8 O at 2.29 to 2.69 Å. Those two atoms are 3.79 Å apart. Of the host's other atoms, these have drawn together: O–O from 2.43 to 1.47 Å.", "energy_eV": {"HSE06": 9955.31}, "of_which_Kumagai_Oba_correction_eV": 0.343}, {"method": "HSE06", "charge": 1, "stable_for_fermi_levels_eV": [0.0, 0.22], "net_spin_μB": 1, "structure": "One B lies 0.39 Å from a 4-fold site of Si, with 4 O at 1.38 to 1.56 Å. One La lies on an 8-fold site of Hf, with 8 O at 2.30 to 2.65 Å. Those two atoms are 3.78 Å apart. Of the host's other atoms, these have drawn together: O–O from 2.43 to 1.49 Å. Its largest moments, in μB, are 0.57 on O and 0.31 on O.", "energy_eV": {"HSE06": 9954.681}, "of_which_Kumagai_Oba_correction_eV": 0.088, "nearest_atoms": ["B 1.64 -0.02 0.93", "La -1.64 0.02 -0.93", "O 1.57 -1.16 1.69", "O 1.55 1.13 1.69", "O 2.45 0.00 -0.33", "O 0.96 -0.03 -0.47", "O -3.91 -0.02 -0.56", "O -1.70 -2.25 -1.33", "O -0.42 0.00 -3.01", "O -1.68 1.23 1.17", "O -1.68 2.42 -1.26", "O -1.67 -1.30 1.12", "O -2.96 0.02 -2.99", "Hf 1.57 -0.01 3.58", "O -1.95 4.78 -1.72", "O 0.42 -3.36 6.10"], "next_state_found": {"method": "HSE06", "higher_by_eV": {"HSE06": 0.15}, "net_spin_μB": 1, "structure": "One B lies 0.39 Å from a 4-fold site of Si, with 4 O at 1.37 to 1.56 Å. One La lies on an 8-fold site of Hf, with 8 O at 2.29 to 2.63 Å. Those two atoms are 3.77 Å apart. Of the host's other atoms, these have drawn together: O–O from 2.43 to 1.49 Å. Its largest moments, in μB, are 0.49 on O and 0.37 on O."}}, {"method": "HSE06", "charge": 0, "stable_for_fermi_levels_eV": [0.22, 1.62], "net_spin_μB": 0, "structure": "One B lies 0.39 Å from a 4-fold site of Si, with 4 O at 1.38 to 1.56 Å. One La lies on an 8-fold site of Hf, with 8 O at 2.30 to 2.66 Å. Those two atoms are 3.77 Å apart. Of the host's other atoms, these have drawn together: O–O from 2.43 to 1.49 Å.", "energy_eV": {"HSE06": 9954.902}, "of_which_Kumagai_Oba_correction_eV": 0, "nearest_atoms": ["B 1.65 0.00 0.92", "La -1.65 0.00 -0.92", "O 1.55 -1.14 1.68", "O 1.55 1.15 1.68", "O 2.46 0.01 -0.32", "O 0.98 0.00 -0.49", "O -1.73 2.26 -1.33", "O -1.72 -2.27 -1.33", "O -3.93 -0.01 -0.57", "O -1.69 1.28 1.14", "O -1.69 -1.28 1.14", "O -0.42 0.00 -3.02", "O -2.98 0.00 -3.00", "Hf 1.55 0.01 3.57"], "next_state_found": {"method": "HSE06", "higher_by_eV": {"HSE06": 0.03}, "net_spin_μB": 0, "structure": "One O lies 0.95 Å from a 4-fold site of Si, with 1 B at 1.42 Å, 1 O at 1.42 Å and 1 La at 2.98 Å. One B lies 0.47 Å from a 4-fold site of Si, with 3 O at 1.35 to 1.42 Å. One La lies on an 8-fold site of Hf, with 8 O at 2.29 to 2.98 Å. A 3-fold site of O is empty, 1.38 Å from the O, 1.89 Å from the B and 2.00 Å from the La."}}, {"method": "HSE06", "charge": -1, "stable_for_fermi_levels_eV": [1.62, 1.84], "net_spin_μB": 1, "structure": "One B lies on a 4-fold site of Si, with 4 O at 1.46 to 1.48 Å. One La lies on an 8-fold site of Hf, with 8 O at 2.31 to 2.49 Å. Those two atoms are 3.69 Å apart. Its largest moments, in μB, are 0.52 on O and 0.42 on O.", "energy_eV": {"HSE06": 9956.52}, "of_which_Kumagai_Oba_correction_eV": 0.18, "nearest_atoms": ["B 1.66 0.00 0.81", "La -1.66 0.00 -0.81", "O 1.55 -1.14 1.71", "O 1.55 1.14 1.71", "O 2.79 0.00 -0.14", "O 0.78 0.00 -0.38", "O -1.77 -2.27 -1.22", "O -1.78 2.27 -1.22", "O -3.98 -0.01 -0.46", "O -1.76 1.28 1.25", "O -1.76 -1.29 1.25", "O -0.46 0.00 -2.92", "O -3.02 0.01 -2.89", "Hf 1.53 0.01 3.57"], "next_state_found": {"method": "HSE06", "higher_by_eV": {"HSE06": 0.27}, "net_spin_μB": 1, "structure": "One B lies on a 4-fold site of Si, with 4 O at 1.46 to 1.51 Å. One La lies on an 8-fold site of Hf, with 8 O at 2.29 to 2.45 Å. Those two atoms are 3.88 Å apart. Its largest moments, in μB, are 0.81 on O."}}, {"method": "HSE06", "charge": -2, "stable_for_fermi_levels_eV": [1.84, 7.24], "net_spin_μB": 0, "structure": "One B lies on a 4-fold site of Si, with 4 O at 1.44 to 1.52 Å. One La lies on an 8-fold site of Hf, with 8 O at 2.32 to 2.50 Å. Those two atoms are 3.63 Å apart.", "energy_eV": {"HSE06": 9958.359}, "of_which_Kumagai_Oba_correction_eV": 0.606, "nearest_atoms": ["B 1.66 0.00 0.73", "La -1.66 0.00 -0.73", "O 0.60 0.00 -0.25", "O 2.83 -0.01 -0.21", "O 1.61 -1.14 1.73", "O 1.61 1.14 1.73", "O -1.76 -2.28 -1.13", "O -1.77 2.29 -1.13", "O -4.00 -0.01 -0.38", "O -0.43 0.01 -2.82", "O -1.78 1.29 1.34", "O -1.79 -1.30 1.34", "O -3.01 0.01 -2.83", "Hf 1.55 0.00 3.57", "Hf 1.58 0.00 -2.12"], "next_state_found": {"method": "HSE06", "higher_by_eV": {"HSE06": 0.26}, "net_spin_μB": 0, "structure": "One B lies on a 4-fold site of Si, with 4 O at 1.49 to 1.51 Å. One La lies on an 8-fold site of Hf, with 8 O at 2.31 to 2.53 Å and 1 B at 2.96 Å. Those two atoms are 2.96 Å apart."}}, {"method": "HSE06", "charge": -3, "stable_for_fermi_levels_eV": null, "net_spin_μB": 1, "structure": "One B lies 0.97 Å from a 4-fold site of Si, with 3 O at 1.41 to 1.44 Å. One La lies on an 8-fold site of Hf, with 8 O at 2.30 to 2.50 Å. Those two atoms are 3.60 Å apart. Its largest moments, in μB, are 0.36 on B and 0.19 on Si.", "energy_eV": {"HSE06": 9966.704}, "of_which_Kumagai_Oba_correction_eV": 1.282}, {"method": "HSE06", "charge": -4, "stable_for_fermi_levels_eV": null, "net_spin_μB": 0, "structure": "One B lies between the sites, with 3 O at 1.48 to 1.52 Å and 1 Si at 2.06 Å. One La lies on an 8-fold site of Hf, with 8 O at 2.26 to 2.51 Å. A 4-fold site of Si is empty, 1.19 Å from the B and 3.48 Å from the La. Those two atoms are 3.59 Å apart.", "energy_eV": {"HSE06": 9973.162}, "of_which_Kumagai_Oba_correction_eV": 2.218}, {"method": "HSE06", "charge": -5, "stable_for_fermi_levels_eV": null, "net_spin_μB": 1, "structure": "One B lies 0.96 Å from a 4-fold site of Si, with 3 O at 1.41 to 1.44 Å. One La lies on an 8-fold site of Hf, with 8 O at 2.29 to 2.55 Å and 1 Si at 2.85 Å. Those two atoms are 3.58 Å apart. Of the host's other atoms, these have drawn together: Si–Si from 3.61 to 2.37 Å. Of the host's other atoms, these have drawn apart: Si–O from 1.62 to 2.74 Å. Its largest moments, in μB, are 0.36 on B and 0.19 on Si.", "energy_eV": {"HSE06": 9981.764}, "of_which_Kumagai_Oba_correction_eV": 3.13}, {"method": "HSE06", "charge": -6, "stable_for_fermi_levels_eV": null, "net_spin_μB": 0, "structure": "One La lies on an 8-fold site of Hf, with 8 O at 2.28 to 2.59 Å, 2 Si at 2.78 to 2.87 Å and 1 B at 2.85 Å. One B lies between the sites, with 3 O at 1.43 to 1.54 Å and 1 Si at 2.18 Å. A 4-fold site of Si is empty, 3.45 Å from the La and 1.09 Å from the B. Those two atoms are 2.85 Å apart. Of the host's other atoms, these have drawn together: Si–Si from 3.61 to 2.36 Å. Of the host's other atoms, these have drawn apart: Si–O from 1.62 to 2.75 Å.", "energy_eV": {"HSE06": 9988.694}, "of_which_Kumagai_Oba_correction_eV": 4.45}], "search": {"charges_tried": [-6, -5, -4, -3, -2, -1, 0, 1, 2], "r2SCAN_relaxations_in_the_small_cell": 561, "r2SCAN_relaxations_in_the_main_cell": 48, "HSE06_relaxations": 46}, "host_crystal": {"lattice": "relaxed in r²SCAN", "primitive_cell_Å": ["3.2908 3.2908 2.9857", "-3.2908 -3.2908 2.9857", "3.2908 -3.2908 -2.9857"], "atoms_Å": ["Hf 0.0000 -1.6454 0.7464", "Hf 3.2908 -1.6454 2.2393", "Si 3.2908 -1.6454 -0.7464", "Si 0.0000 -1.6454 3.7321", "O 3.2908 -2.8605 -1.8219", "O 0.0000 -0.4302 4.8076", "O 1.2151 -1.6454 2.6566", "O 2.0756 -1.6454 0.3291", "O 0.0000 -3.7210 1.1637", "O 3.2908 0.4302 1.8219", "O -1.2151 -1.6454 2.6566", "O 4.5059 -1.6454 0.3291"], "static_permittivity_in_r2SCAN_xx_yy_zz": [11.6, 11.6, 11.6], "supercells": {"small": {"atoms": 96, "nearest_image_Å": 11.1}, "main": {"atoms": 180, "nearest_image_Å": 13.7, "matrix": [[3, 1, 1], [-1, 0, 2], [-2, -3, -2]], "k_point": [0.23, -0.23, 0.25]}, "large": {"atoms": 360, "nearest_image_Å": 15.9}}}, "notes_on_the_results": {"notes_with_values_in_HSE06_unless_they_name_another_method": ["B_Si–La_Hf(+1) has more bonds between the host's anions than at -2, so its further holes may be held by the rearranged host as much as by the defect.", "B_Si–La_Hf(+1) has a state in which atoms of the host have joined or left their sites to take the further holes, which isn't counted. It would lie under the less positive charges for a Fermi level below 1.02 eV. The state that is given lies 0.79 eV above it.", "B_Si–La_Hf(+2) has a state in which atoms of the host have joined or left their sites to take the further holes, which isn't counted. It would lie under the less positive charges for a Fermi level below 0.34 eV.", "As the cell gives it, B_Si would also take the charge -3 within 0.3 eV of the conduction band. That isn't counted, as those electrons may be the host's own, and so may those of any level as near to that band.", "B_Si(+2) has a state in which atoms of the host have joined or left their sites to take the further holes, which isn't counted. It would lie under the less positive charges for a Fermi level below 0.96 eV.", "As the cell gives it, La_Hf would also take the charge -3 within 0.3 eV of the conduction band. That isn't counted, as those electrons may be the host's own, and so may those of any level as near to that band.", "La_Hf(-5) has a state in which atoms of the host have left their sites to take the further electrons, which isn't counted. It would lie under the more positive charges for a Fermi level above 7.21 eV.", "La_Hf(-4) has a state in which atoms of the host have left their sites to take the further electrons, which isn't counted. It would lie under the more positive charges for a Fermi level above 7.14 eV."]}, "run_times": ["search of many r²SCAN relaxations, four at a time, in the small cell, 11 runs (96 atoms): 708 to 3,848 s each on 16 vCPUs (AMD EPYC).", "r²SCAN relaxation, in the main cell, 50 runs: 65 to 720 s each on 8 vCPUs (AMD EPYC, Intel Xeon).", "HSE06 band edges, in the primitive cell (12 atoms): 20 s on 32 vCPUs (AMD EPYC).", "r²SCAN band edges, in the primitive cell, 2 runs (12 atoms): 6 to 15 s each on 32 vCPUs (AMD EPYC).", "HSE06 relaxation, in the main cell, 47 runs: 7 to 48 s each on one H100.", "r²SCAN relaxation, in the large cell, 6 runs: 5 to 15 s each on one H100.", "PBE0 relaxation, in the main cell, 6 runs: 6 to 15 s each on one H100.", "PBE0 band edges, in the primitive cell (12 atoms): 15 s on 32 vCPUs (AMD EPYC)."]}